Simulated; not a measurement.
{"formula": "SrCa2PuSe4", "space_group": "P2/m", "property": "band gap", "method": {"name": "HSE06, without phonons or spin–orbit coupling", "program": "dft", "known_error": "In our tests HSE06 left no gap in two magnets that are measured to have one of about 1 eV or more."}, "notes": ["The calculation keeps the crystal's symmetry, so it could miss a gap that needs orbitals or charges to order, or atoms to pair.", "The remaining notes are on the crystal's structure and ground state.", "A partly filled 5f shell has several states in r²SCAN, and a calculation can end in one that is up to 0.1 eV per atom above the lowest, with another gap and another ranking of the magnetic orders. In our tests, r²SCAN's volumes for metals with moments on plutonium ran from 6% too small to 10% too large.", "The ground state's moments on plutonium are the spins alone, without the orbital moments that spin–orbit coupling brings. The real moments on plutonium, and their order, may be quite different, and in many such metals they vanish.", "DFT can miss strong correlation in the 5f bands of plutonium, so the real states at the Fermi level may be quite different.", "r²SCAN+rVV10 can give a metal moments that are too large, or that the real one lacks, and can choose the wrong order."], "caution": "The crystal's structure or ground state is in some doubt; see the notes after the results.", "values": {"band_gap_eV": 0.0}, "structure": {"cell": {"a": 7.359, "b": 4.226, "c": 7.372, "beta": 109.41}, "sites": [["Sr", "1a", 0, 0, 0], ["Ca", "1e", 0.5, 0.5, 0], ["Ca", "1g", 0.5, 0, 0.5], ["Pu", "1f", 0, 0.5, 0.5], ["Se", "2m", 0.2564, 0, 0.7476], ["Se", "2n", 0.2606, 0.5, 0.2579]], "relaxed_in": "r²SCAN+rVV10", "starting_structure": "a calculated one from the Alexandria database"}, "ground_state": {"method": "r²SCAN+rVV10", "program": "dft", "energy_above_hull_meV_per_atom": 46, "band_gap_eV": 0.0, "band_gap_with_spin_orbit_eV": 0.0, "magnetic_order": "ferromagnetic"}, "notes_on_the_results": {"notes": ["It isn't counted as a half-metal in HSE06: the minority spin has a gap of 2.94 eV, but the Fermi level lies at or beyond its upper edge.", "The remaining notes are on the crystal's structure and ground state.", "Spin–orbit coupling takes the ground state's density of states at the Fermi level from 0.26 to 0.55 per eV per atom. So large a change may come from a sharp peak, and is then unreliable."]}, "run_times": {"this_property": ["HSE06 single point with band energies, 2 runs (8 atoms, 80 k-points, bands at 10 k-points, spin-polarised): 12 to 29 min each on 16 vCPUs (Intel Xeon).", "PBEsol+U single point, 3 runs (8 atoms, 12 k-points, spin-polarised): 36 to 45 s each on 4 vCPUs (Intel Xeon), summing to 2.0 min.", "PBEsol+U search for the lowest filling of the orbitals (8 atoms, 12 k-points, spin-polarised, light settings): 2.2 min on 4 vCPUs (Intel Xeon).", "Together these used 11 vCPU-hours."]}}